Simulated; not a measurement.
{"formula": "K2MgHF3", "space_group": "Immm", "property": "electric field gradients and quadrupole couplings", "method": {"name": "r²SCAN", "program": "dft", "known_error": "In our tests on 74 crystals, 83 quadrupole couplings of various elements lay typically 10% from the measured ones, and within 25% four times in five, though small ones can be far off."}, "notes": ["The gradients are for atoms at rest. Vzz is the tensor's principal value of largest size. A coupling is the size of eQVzz/h, for the isotope's tabulated quadrupole moment Q (Stone, IAEA, INDC(NDS)-0833, 2021). A site's number counts its element's sites in the structure's order.", "Our tests had no ²H.", "The remaining notes are on the crystal's structure and ground state.", "The gap in r²SCAN is typically 20 to 30% too narrow, by our tests."], "values": {"sites": {"K": {"Vzz_1e21_V_per_m2": -0.45, "asymmetry": 0.29, "isotope": "39K", "quadrupole_coupling_size_MHz": 0.663, "highest_NQR_line_MHz": 0.336}, "Mg": {"Vzz_1e21_V_per_m2": -0.35, "asymmetry": 0.54, "Vzz_axis": "along c (towards a neighbouring F)", "isotope": "25Mg", "quadrupole_coupling_size_MHz": 1.67, "highest_NQR_line_MHz": 0.478}, "H": {"Vzz_1e21_V_per_m2": 0.62, "asymmetry": 0.02, "isotope": "2H", "quadrupole_coupling_size_MHz": 0.043, "highest_NQR_line_MHz": 0.032}, "F1": {"Vzz_1e21_V_per_m2": 4.16, "asymmetry": 0.12}, "F2": {"Vzz_1e21_V_per_m2": 2.0, "asymmetry": 0.06}}}, "structure": {"cell": {"a": 3.893, "b": 3.985, "c": 13.212}, "sites": [["K", "4i", 0, 0, 0.3515], ["Mg", "2a", 0, 0, 0], ["H", "2b", 0, 0.5, 0.5], ["F", "2d", 0.5, 0, 0.5], ["F", "4i", 0, 0, 0.1518]], "relaxed_in": "r²SCAN", "starting_structure": "a calculated one from the Alexandria database"}, "ground_state": {"method": "r²SCAN", "program": "dft", "energy_above_hull_meV_per_atom": 17, "magnetic_order": "none"}, "run_times": {"this_property": ["r²SCAN single point with electric field gradients (7 atoms, 392 k-points): 11 s on 4 vCPUs (Intel Xeon)."]}}